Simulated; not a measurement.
{"formula": "Pd5TeSe12", "space_group": "C2/m", "property": "plasma frequency and Fermi velocity", "method": {"name": "r²SCAN+rVV10", "program": "The DFT code and BoltzTraP2 26.3.1", "known_error": "In our tests on 28 metals, its plasma frequencies missed the measured ones by 13% in the median and were mostly too high, most of all in the magnets Fe and FeSn, at 1.7 and 2.6 times the measured."}, "notes": ["BoltzTraP2 interpolated the bands from 3145 irreducible k-points. The sums over the Fermi surface are at 300 K, without spin–orbit coupling. The plasma frequency is Drude's, unscreened. All electrons are taken to have one mean free path λ, which isn't calculated. Correlations that make electrons heavier are left out."], "caution": "Some of these results are doubtful; see the notes after them.", "values": {"plasma_frequency_eV": 1.08, "rms_fermi_velocity_1e5_m_per_s": 2.53, "resistivity_times_mean_free_path_1e-16_ohm_m2": 115, "lowest_plasma_frequency_eV": 1.02, "highest_plasma_frequency_eV": 1.16, "resistivity_times_mean_free_path_along_best_axis_1e-16_ohm_m2": 101, "resistivity_times_mean_free_path_along_worst_axis_1e-16_ohm_m2": 135}, "structure": {"cell": {"a": 6.455, "b": 11.182, "c": 11.016, "beta": 101.13}, "sites": [["Pd", "2a", 0, 0, 0], ["Pd", "4g", 0, 0.3334, 0], ["Pd", "4h", 0, 0.1667, 0.5], ["Te", "2d", 0, 0.5, 0.5], ["Se", "4i", 0.1837, 0, 0.636], ["Se", "4i", 0.3741, 0, 0.1216], ["Se", "8j", 0.1276, 0.1663, 0.8801], ["Se", "8j", 0.2256, 0.3194, 0.6361]], "relaxed_in": "r²SCAN+rVV10", "starting_structure": "a calculated one from the Alexandria database"}, "ground_state": {"method": "r²SCAN+rVV10", "program": "dft", "energy_above_hull_meV_per_atom": 31, "magnetic_order": "none"}, "notes_on_the_results": {"notes": ["The plasma frequency is 1.16 eV at 21° from [101], 1.06 at 9° from [10−1] and 1.02 along b, with a root mean square of 1.08. On their own k-mesh, these sums have 0.15 states per eV and atom at the Fermi level.", "The resistivity times λ is 101 × 10⁻¹⁶ Ω m² at 8° from [101], 114 at 22° from [10−1] and 135 along b, with a harmonic mean of 115.", "In this method it has few carriers, whose number rests on a slight overlap of the bands, so these figures are only rough.", "The remaining notes are on the crystal's structure and ground state.", "The ground state's bands, in r²SCAN+rVV10, touch or overlap only slightly, and that functional can close a real gap."]}, "run_times": {"this_property": ["r²SCAN+rVV10 single point with band energies, 13 runs (18 atoms, 120 k-points): from 30 s (bands at 60 k-points) to 3.2 min (bands at 786 k-points) on 16 vCPUs (Intel Xeon), summing to 25 min.", "BoltzTraP2, band interpolation and Boltzmann transport, 5 runs (18 atoms, 6 bands): from 4 s (60 irreducible k-points) to 56 s (3,145 irreducible k-points) on 4 vCPUs (Intel Xeon), summing to 76 s.", "Together these used 6.8 vCPU-hours."]}}